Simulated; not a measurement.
{"formula": "Cs3Cd2Br5Cl2", "space_group": "I4/mmm", "property": "band gap", "method": {"name": "HSE06, without phonons or spin–orbit coupling, but for the values that name the coupling", "program": "dft", "known_error": "In our tests on 31 oxides and halides of Zn, Cd, Ga, In, Ge, Sn or Sb, HSE06's gap was nearly always narrower than the measured one, by 0.55 eV on average."}, "notes": ["The change that spin–orbit coupling makes to the gap is from HSE06 made self-consistent with it.", "Coordinates of k are in the reciprocal axes of the conventional cell."], "values": {"band_gap_eV": 2.78, "gap_type": "indirect", "valence_top_at": "zone-boundary point k = (0.5, 0.5, 0)", "conduction_bottom_at": "Γ", "least_direct_gap_eV": 3.22, "least_direct_gap_at": "Γ", "band_gap_with_spin_orbit_eV": 2.7, "least_direct_gap_with_spin_orbit_eV": 3.03}, "structure": {"cell": {"a": 5.49, "c": 27.762}, "sites": [["Cs", "2a", 0, 0, 0], ["Cs", "4e", 0, 0, 0.1837], ["Cd", "4e", 0, 0, 0.3989], ["Br", "2b", 0, 0, 0.5], ["Br", "8g", 0, 0.5, 0.0957], ["Cl", "4e", 0, 0, 0.3064]], "relaxed_in": "r²SCAN+rVV10", "starting_structure": "a calculated one from the Alexandria database"}, "ground_state": {"method": "r²SCAN+rVV10", "program": "dft", "energy_above_hull_meV_per_atom": 31, "band_gap_eV": 2.26, "magnetic_order": "none"}, "run_times": {"this_property": ["HSE06 single point with band energies, 2 runs (12 atoms, bands at 6 k-points): 22 s (9 k-points) and 34 s (25 k-points) on 16 vCPUs (Intel Xeon).", "r²SCAN+SOC single point with band energies (12 atoms, 25 k-points, with a search for the band edges over many further k-points): 13 s on 16 vCPUs (Intel Xeon).", "HSE06+SOC single point with band energies (12 atoms, 9 k-points, bands at 1 k-point): 41 s on 16 vCPUs (Intel Xeon).", "r²SCAN single point, 2 runs (12 atoms): 14 s (25 k-points) and 22 s (100 k-points) on 4 vCPUs (Intel Xeon).", "r²SCAN single point with band energies, 2 runs (12 atoms, 25 k-points): 15 s (bands at 10 k-points) and 23 s (bands at 29 k-points) on 4 vCPUs (Intel Xeon).", "Together these used 34 vCPU-minutes."]}}